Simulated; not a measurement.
{"formula": "C18H14Cl4CuN4O10", "space_group": "P-1", "property": "band gap", "method": {"name": "HSE06, without phonons or spin–orbit coupling", "program": "dft", "known_error": "In our tests on nine magnetic oxides of copper, HSE06's gap was always wider than the measured one, by 1.4 eV on average."}, "notes": ["The least direct gap is taken within one spin.", "HSE06's band edges were sought on its k-mesh, at points where the ground state's bands lie at or near their edges, and where its own levels pointed to a narrower gap. So a place that symmetry doesn't fix is usually taken from those bands, and is only rough.", "Coordinates of k are in the reciprocal axes of the conventional cell.", "The remaining notes are on the crystal's structure and ground state.", "r²SCAN binds monovalent Cu in oxides too weakly against divalent Cu and the metal, by about 0.1 eV for each Cu atom in our test against measurement. So it makes Cu₂O unstable against CuO and Cu, though the real one is stable. r²SCAN binds monovalent Cu in halides too weakly against divalent Cu and the metal, by 0.3 to 0.5 eV for each Cu atom in our tests against measurement. So it makes the real CuCl, CuBr and CuI unstable, and halides with less Cu too stable.", "r²SCAN+rVV10 can choose the wrong magnetic order, or give one to a crystal that really has none."], "caution": "The crystal's structure or ground state is in some doubt; see the notes after the results.", "structure": {"cell": {"a": 8.08, "b": 8.521, "c": 9.115, "alpha": 68.8, "beta": 69.87, "gamma": 69.06}, "sites": [["Cu", "1a", 0, 0, 0], ["C", "2i", 0.1046, 0.1683, 0.4707], ["C", "2i", 0.154, 0.6654, 0.9683], ["C", "2i", 0.1914, 0.6694, 0.1178], ["C", "2i", 0.2241, 0.5129, 0.9206], ["C", "2i", 0.2726, 0.9609, 0.3485], ["C", "2i", 0.2986, 0.5218, 0.2034], ["C", "2i", 0.3383, 0.3609, 0.0026], ["C", "2i", 0.3325, 0.9286, 0.4818], ["C", "2i", 0.3835, 0.3688, 0.1506], ["O", "2i", 0.0532, 0.8078, 0.8982], ["O", "2i", 0.1193, 0.8127, 0.1568], ["O", "2i", 0.2803, 0.056, 0.8374], ["O", "2i", 0.4039, 0.2204, 0.9669], ["O", "2i", 0.4915, 0.2399, 0.2168], ["N", "2i", 0.1305, 0.1098, 0.345], ["N", "2i", 0.2261, 0.0599, 0.5549], ["H", "2i", -0.0002, 0.28, 0.5022], ["H", "2i", 0.0533, 0.1635, 0.2607], ["H", "2i", 0.24, 0.0731, 0.659], ["H", "2i", 0.3167, 0.1342, 0.8703], ["H", "2i", 0.3176, 0.8926, 0.257], ["H", "2i", 0.3803, 0.9475, 0.8439], ["H", "2i", 0.4383, 0.8252, 0.5325], ["Cl", "2i", 0.177, 0.5057, 0.7524], ["Cl", "2i", 0.3355, 0.524, 0.3783]], "relaxed_in": "r²SCAN+rVV10", "starting_structure": "a measured one from the Crystallography Open Database"}, "values": {"band_gap_eV": 2.09, "gap_type": "between opposite spins", "valence_top_at": "near k = (0.32, 0.31, 0.57)", "conduction_bottom_at": "zone-boundary point k = (0, 0.5, 0)", "least_direct_gap_eV": 2.1, "least_direct_gap_at": "zone-boundary point k = (0.5, 0, 0.5)", "sizes_of_the_largest_moments_within_atomic_spheres_μB": {"Cu": 0.79}}, "ground_state": {"method": "r²SCAN+rVV10", "program": "dft", "energy_above_hull_meV_per_atom": 272, "band_gap_eV": 1.27, "magnetic_order": "ferromagnetic", "kind_of_order_is_decided_in_this_method": false}, "notes_on_the_results": {"notes": ["The valence top is in the minority spin, and the conduction bottom in the other.", "The remaining notes are on the crystal's structure and ground state.", "Its volume ends 6% smaller than in the measured structure from which it began. The calculation leaves out thermal and zero-point expansion.", "The magnetic order is undecided, since the lowest states are too close to rank with confidence. The spins lie 8.1 Å or more apart and hardly couple, so they would be paramagnetic at all but the lowest temperatures."]}, "run_times": {"this_property": ["HSE06 single point with band energies (51 atoms, 3×3×3 k-mesh, bands at 9 k-points, spin-polarised): 95 s on 32 vCPUs (Intel Xeon)."]}}